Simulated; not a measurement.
{"formula": "ScZr2Ni3Al3", "space_group": "Amm2", "property": "relaxed structure and formation energy", "method": {"name": "r²SCAN", "program": "dft", "known_error": "On alloys and other crystals with few anions or none in our tests, it missed measured formation enthalpies by 0.05 eV per atom and volumes by 1.5% on average. Its competing phases and elements may have used any of our builds. Put on one zero, their energies agreed within 0.13 meV per atom in nine of ten, but about one magnetic run in fifty ended in another state."}, "notes": ["A learned potential took the relaxation's first steps, and DFT finished it. No distortion of lower symmetry was looked for, except any that an order of spins or orbitals brings, so the crystal may be unstable against one.", "The hull is built from a list of measured and predicted phases of these elements, in the same method. Most of those were relaxed by a learned potential and then loosely by DFT, which in a few left the potential's cell as it was.", "In our tests the cohesive energies of 22 transition metals missed by 0.4 eV per atom on average, and a compound carries its elements' errors in proportion.", "The states at the Fermi level are averaged over about 0.1 eV.", "A label such as Ni1 counts that element's sites, in the structure's order.", "Our list of phases has no other structure of this formula, so none was compared."], "values": {"formation_energy_eV_per_atom": -0.672, "energy_above_hull_meV_per_atom": 0, "cohesive_energy_eV_per_atom": 5.13, "band_gap_eV": 0.0, "states_at_fermi_level_per_eV_per_atom": 0.48, "unenhanced_sommerfeld_coefficient_mJ_per_K2_per_mol_of_atoms": 1.13, "density_g_per_cm3": 5.66, "volume_Å3_per_atom": 15.78, "magnetic_order": "none", "dimensions_of_bonding": 3, "is_polar": true, "nearest_neighbours_Å": {"Ni–Al": 2.43, "Zr–Ni": 2.69, "Sc–Ni": 2.72}, "neighbours": {"Sc": "5 Ni (4 at 2.72 and 1 at 2.86 Å), 6 Al (2 at 2.90 and 4 at 3.01 Å), 2 Sc at 3.45 Å and 4 Zr (2 at 3.60 and 2 at 3.62 Å)", "Zr": "5 Ni (2 at 2.69, 2 at 2.70 and 1 at 2.83 Å), 6 Al (2 at 2.91, 2 at 3.02 and 2 at 3.03 Å), 4 Zr (2 at 3.45 and 2 at 3.61 Å) and 2 Sc at 3.60 and 3.62 Å", "Ni1": "6 Al at 2.43 Å, 2 Zr at 2.83 Å and 1 Sc at 2.86 Å", "Ni2": "3 Al (1 at 2.63, 1 at 2.64 and 1 at 2.66 Å), 4 Zr (2 at 2.69 and 2 at 2.70 Å) and 2 Sc at 2.72 Å", "Al1": "4 Ni (2 at 2.43 and 2 at 2.64 Å), 2 Sc at 2.90 Å, 2 Al at 2.98 Å and 4 Zr at 3.02 Å", "Al2": "4 Ni (2 at 2.43, 1 at 2.63 and 1 at 2.66 Å), 4 Zr (2 at 2.91 and 2 at 3.03 Å), 2 Al at 2.95 and 2.98 Å and 2 Sc at 3.01 Å"}, "shortest_distances_of_other_pairs_Å": {"Ni–Ni": 3.45}, "lowest_mixture_of_other_formulas": [{"formula": "ZrNiAl", "space_group": "P-62m", "share_of_atoms": 0.667, "formation_energy_eV_per_atom": -0.677, "structure_is_from": "the Materials Project"}, {"formula": "ScNiAl", "space_group": "Pnma", "share_of_atoms": 0.333, "formation_energy_eV_per_atom": -0.648, "structure_is_from": "our own calculations"}], "energy_above_that_mixture_meV_per_atom": -5}, "structure": {"cell": {"a": 3.445, "b": 11.946, "c": 6.904}, "sites": [["Sc", "2a", 0, 0, 0], ["Zr", "4d", 0, 0.2061, 0.3835], ["Ni", "2a", 0, 0, 0.5863], ["Ni", "4e", 0.5, 0.1687, 0.0916], ["Al", "2b", 0.5, 0, 0.3387], ["Al", "4e", 0.5, 0.1233, 0.714]], "relaxed_in": "r²SCAN", "before_relaxation": {"source": "a calculated one from the Open Quantum Materials Database", "space_group": "Amm2", "cell": {"a": 3.562, "b": 11.839, "c": 6.857}, "sites": [["Sc", "2a", 0, 0, 0], ["Zr", "4d", 0, 0.2065, 0.3824], ["Ni", "2a", 0, 0, 0.5875], ["Ni", "4e", 0.5, 0.1676, 0.09], ["Al", "2b", 0.5, 0, 0.339], ["Al", "4e", 0.5, 0.1234, 0.7131]]}}, "notes_on_the_results": {"notes": ["The formation energy is relative to hcp Sc (ferromagnetic in r²SCAN, unlike the real metal; the moments lower that metal by about 40 meV per Sc atom), ω-Zr (lower in r²SCAN than its usual form), ferromagnetic fcc Ni and fcc Al.", "The relaxed crystal is itself among the listed phases, one from OQMD.", "No lower state came from starting with parallel or opposed spins."]}, "run_times": {"relaxation_and_ground_state": ["The learned potential PET-OMat, first guess at the structure, which DFT may not use (9 atoms): 9 s on 4 vCPUs (AMD EPYC).", "r²SCAN single point, 9 runs (9 atoms): from 11 s (250 k-points, light settings) to 32 s (600 k-points) on 4 vCPUs (AMD EPYC), summing to 2.8 min.", "r²SCAN single point, 4 runs (18 atoms, spin-polarised, light settings): from 19 s to 35 s (both of those: 120 k-points) on 16 vCPUs (AMD EPYC), summing to 98 s.", "r²SCAN relaxation (9 atoms, 256 k-points, 5 steps): 12 s on 16 vCPUs (AMD EPYC).", "r²SCAN single point with band energies (9 atoms, 360 k-points, bands at 265 k-points): 12 s on 16 vCPUs (AMD EPYC).", "Together these used 44 vCPU-minutes."]}}